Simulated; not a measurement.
{"material": "amorphous Al₃₁Hf₂₈Ta₂₄Y₁₇ oxide", "family": "amorphous high-κ oxides", "design": {"base": "Hf", "second": "Y", "second_percent": 17, "third": "Ta", "third_percent": 24, "fourth": "Al", "fourth_percent": 31, "nitrogen": 0}, "nominal_atomic_percent": {"Al": 10.76, "Hf": 9.72, "O": 65.28, "Ta": 8.33, "Y": 5.9}, "method": "One cell of this glass, which learned potentials quenched from the melt and DFT then relaxed. One cell's values scatter about the glass's. Springs kept the hot anions from pairing. So fast a quench leaves more disorder than a real glass has, and the composition may really crystallise or unmix. VASP then calculated the cells in r²SCAN+rVV10 at one k-point, without spin. A cell counts as relaxed if no force is over 0.15 eV/Å. A learned potential proposes how the ions follow a strain or a field, and directions in which it slides are pinned. That can leave one cell's modulus a fifth too high. The moduli are Voigt's averages, an upper bound. Neighbours are counted within 1.32 times the cation's usual distance to its three nearest anions, and their means are over the cations. The mean bond length averages each kind of bond's median. The formation energy is from the elements' crystals and molecules, whose runs had their own cutoff and k-meshes, with no correction. The electrons' responses are plain r²SCAN's. The spectrum is of independent electrons on a finer mesh, with the empty bands raised by HSE06's shift. Tauc's line is fitted where α is 30,000 to 200,000 per cm, and no gap is given where it ends well below the cells' lowest transitions. The index is at 633 nm, from ε∞ in a finite field, with that spectrum's dispersion.", "check_against_measurements": {"summary": "Against measurements on dense films and bulk glasses of oxides and oxynitrides, this method's mean error, and its root-mean-square error in a change, were: density 1% low and 5% (45 cases); Young's modulus 18% low and 21% (29 cases); index 1% high and 3% (34 cases); dielectric constant κ 3% low and 37% (76 cases); Tauc gap 13% low and 23% (31 cases, and 1 with no value). Over amorphous materials of all sorts, they were 1% high and 2% for 50 bond lengths, and 1% high and 13% for 53 coordination numbers. No formation energy or thermal conductivity was compared.", "properties": {"density": {"bar": "met", "least_change_taken_as_resolved": "12%"}, "Young's modulus": {"bar": "missed, with an error in a change of 21% (23% among films), against a bar of 11% and 64% for predicting no change", "least_change_taken_as_resolved": "26%"}, "refractive index": {"bar": "missed, with an error in a change of 4.1% among films, against a bar of 3.5% and 19% for predicting no change", "least_change_taken_as_resolved": "7%"}, "dielectric constant κ": {"bar": "missed, with an error in a change of 37% (45% among films), against a bar of 15% and 90% for predicting no change", "least_change_taken_as_resolved": "57%"}, "Tauc gap": {"bar": "missed, with an error in a change of 23%, against a bar of 9% and 39% for predicting no change", "least_change_taken_as_resolved": "26%"}, "mean bond length": {"bar": "missed, with an error in a change of 2.7% among films, against a bar of 2% and 22% for predicting no change", "least_change_taken_as_resolved": "4%"}, "mean coordination number": {"bar": "missed, with an error in a change of 13% (15% among films), against a bar of 10% and 69% for predicting no change", "least_change_taken_as_resolved": "17%"}}}, "atoms_in_the_cell": {"Al": 11, "Hf": 10, "O": 68, "Ta": 9, "Y": 6}, "density_g_per_cm3": 6.525, "youngs_modulus_gpa": 104.132, "mean_coordination": 5.611, "mean_bond_length_angstrom": 2.039, "formation_energy_ev_per_atom": -3.397, "bulk_modulus_gpa": 102.395, "shear_modulus_gpa": 39.132, "failures": [], "structure_from_the_learned_potential": {"cubic_cell_side_angstrom": 11.09, "positions_angstrom": {"Al": [[10.027, 6.253, 8.69], [10.315, 2.518, 9.246], [10.31, 10.531, 3.613], [1.86, 3.147, 2.389], [9.992, 10.613, 10.04], [1.067, 6.13, 2.57], [9.26, 6.562, 0.885], [6.701, 6.745, 1.246], [3.518, 4.956, 9.097], [1.15, 4.314, 7.839], [10.441, 1.472, 1.209]], "Hf": [[7.27, 2.216, 2.078], [2.23, 1.603, 7.813], [8.628, 3.914, 7.224], [5.321, 3.067, 7.072], [5.449, 0.45, 9.9], [8.13, 9.884, 1.466], [5.775, 4.542, 4.026], [1.93, 0.289, 2.869], [4.862, 9.926, 1.733], [1.974, 7.163, 8.01]], "O": [[5.337, 3.136, 2.386], [4.497, 9.892, 10.778], [8.718, 9.751, 10.739], [4.918, 7.828, 1.133], [7.494, 3.586, 3.467], [4.762, 4.641, 5.785], [8.006, 5.354, 1.325], [9.55, 6.217, 10.331], [9.913, 10.984, 1.84], [2.674, 2.232, 3.722], [3.963, 6.526, 8.459], [5.195, 10.015, 8.326], [0.784, 9.551, 3.66], [1.715, 5.712, 6.661], [3.784, 5.186, 3.482], [9.301, 2.659, 1.844], [9.604, 10.573, 8.32], [2.91, 3.764, 1.185], [3.641, 1.54, 6.325], [5.002, 1.773, 8.558], [6.329, 7.804, 7.545], [9.205, 7.994, 5.944], [6.494, 0.027, 0.86], [6.639, 4.27, 7.96], [0.908, 0.404, 6.979], [0.502, 10.001, 10.34], [7.368, 0.66, 9.236], [7.332, 2.176, 6.772], [4.689, 4.462, 10.322], [3.349, 3.671, 7.903], [9.69, 1.975, 7.601], [7.35, 10.388, 6.563], [6.46, 6.612, 10.583], [7.545, 0.681, 3.43], [1.069, 1.781, 1.554], [1.781, 5.425, 9.181], [5.509, 2.491, 4.879], [5.465, 10.745, 5.124], [9.566, 3.685, 5.377], [4.191, 1.44, 0.12], [0.209, 0.928, 3.762], [4.148, 0.432, 2.757], [5.788, 6.137, 2.648], [11.073, 7.611, 8.292], [3.828, 8.636, 3.309], [6.482, 9.523, 2.85], [1.462, 8.494, 6.339], [8.089, 7.86, 1.35], [6.665, 8.447, 5.169], [8.893, 3.53, 9.317], [2.687, 8.454, 9.529], [10.479, 6.322, 2.149], [8.924, 9.373, 3.436], [10.192, 1.271, 10.526], [2.736, 10.716, 4.677], [7.375, 5.634, 5.095], [2.715, 0.316, 9.308], [0.934, 2.785, 8.95], [1.958, 7.011, 3.903], [8.48, 6.068, 7.723], [3.888, 8.568, 6.013], [1.321, 3.094, 6.428], [6.602, 2.817, 0.228], [2.385, 6.536, 1.433], [10.531, 4.749, 7.864], [2.487, 10.152, 1.314], [9.483, 10.882, 5.294], [0.934, 4.425, 3.187]], "Ta": [[8.16, 0.664, 7.621], [2.335, 10.023, 10.466], [4.571, 3.15, 0.618], [5.477, 9.302, 6.603], [7.674, 7.063, 6.268], [4.296, 1.107, 4.614], [3.864, 6.863, 2.521], [2.312, 8.8, 4.694], [7.544, 10.187, 4.479]], "Y": [[10.652, 9.419, 6.851], [7.258, 4.632, 10.156], [2.616, 4.489, 5.229], [5.08, 7.933, 9.639], [9.41, 4.472, 3.27], [10.838, 1.839, 5.649]]}}, "structure_relaxed_by_dft": {"cubic_cell_side_angstrom": 11.071, "positions_angstrom": {"Al": [[10.016, 6.243, 8.679], [10.296, 2.514, 9.233], [10.298, 10.497, 3.6], [1.854, 3.137, 2.385], [9.974, 10.587, 10.029], [1.059, 6.118, 2.559], [9.236, 6.536, 0.887], [6.676, 6.738, 1.24], [3.51, 4.96, 9.081], [1.158, 4.305, 7.829], [10.422, 1.466, 1.204]], "Hf": [[7.25, 2.204, 2.062], [2.228, 1.606, 7.804], [8.618, 3.921, 7.213], [5.313, 3.071, 7.053], [5.446, 0.475, 9.902], [8.123, 9.855, 1.467], [5.756, 4.528, 4.017], [1.927, 0.271, 2.853], [4.858, 9.908, 1.732], [1.974, 7.159, 7.983]], "O": [[5.319, 3.113, 2.376], [4.5, 9.88, 10.756], [8.693, 9.714, 10.712], [4.925, 7.819, 1.13], [7.472, 3.574, 3.452], [4.734, 4.629, 5.775], [7.971, 5.332, 1.308], [9.535, 6.193, 10.317], [9.907, 10.955, 1.828], [2.671, 2.231, 3.725], [3.961, 6.517, 8.419], [5.2, 10.052, 8.308], [0.801, 9.537, 3.632], [1.702, 5.697, 6.647], [3.774, 5.171, 3.473], [9.274, 2.643, 1.833], [9.59, 10.564, 8.311], [2.892, 3.764, 1.179], [3.653, 1.532, 6.332], [5.011, 1.811, 8.575], [6.322, 7.816, 7.541], [9.179, 7.99, 5.95], [6.486, 0.041, 0.879], [6.626, 4.29, 7.927], [0.914, 0.394, 6.968], [0.507, 9.985, 10.333], [7.373, 0.672, 9.255], [7.316, 2.182, 6.773], [4.682, 4.477, 10.303], [3.331, 3.663, 7.9], [9.68, 1.973, 7.587], [7.345, 10.384, 6.55], [6.456, 6.618, 10.552], [7.534, 0.677, 3.418], [1.071, 1.768, 1.548], [1.774, 5.425, 9.165], [5.512, 2.491, 4.874], [5.454, 10.728, 5.112], [9.548, 3.676, 5.369], [4.153, 1.426, 0.138], [0.208, 0.923, 3.748], [4.135, 0.422, 2.755], [5.771, 6.112, 2.631], [11.055, 7.605, 8.279], [3.833, 8.614, 3.314], [6.479, 9.494, 2.848], [1.456, 8.468, 6.326], [8.076, 7.835, 1.364], [6.651, 8.436, 5.164], [8.865, 3.514, 9.299], [2.685, 8.434, 9.504], [10.45, 6.294, 2.15], [8.922, 9.34, 3.423], [10.172, 1.263, 10.505], [2.735, 10.703, 4.671], [7.351, 5.617, 5.084], [2.735, 0.313, 9.28], [0.932, 2.781, 8.94], [1.951, 6.996, 3.889], [8.466, 6.061, 7.724], [3.873, 8.562, 6.02], [1.319, 3.081, 6.419], [6.566, 2.789, 0.201], [2.372, 6.521, 1.416], [10.515, 4.738, 7.849], [2.502, 10.112, 1.315], [9.474, 10.847, 5.273], [0.939, 4.417, 3.191]], "Ta": [[8.146, 0.672, 7.628], [2.347, 10.003, 10.445], [4.555, 3.146, 0.607], [5.471, 9.316, 6.595], [7.648, 7.05, 6.266], [4.275, 1.12, 4.599], [3.853, 6.846, 2.506], [2.327, 8.783, 4.688], [7.538, 10.163, 4.474]], "Y": [[10.64, 9.411, 6.841], [7.236, 4.632, 10.134], [2.584, 4.477, 5.206], [5.078, 7.923, 9.61], [9.377, 4.464, 3.281], [10.82, 1.829, 5.635]]}}, "run_times": ["melt and quench on the learned potential PET-MAD-S 1.6 (with VASP's single points, to correct its pressure), 6 runs (98 to 104 atoms): 5,752 to 6,627 s each on 4 vCPUs (AMD EPYC).", "r²SCAN+rVV10 relaxation in VASP, 6 runs (98 to 104 atoms): 399 to 841 s each on 16 vCPUs (AMD EPYC, Intel Xeon).", "r²SCAN response to a field in VASP, 4 runs (98 to 104 atoms): 1,575 to 1,938 s each on 16 vCPUs (AMD EPYC).", "r²SCAN+rVV10 force constants in VASP, 4 runs (98 to 104 atoms): 710 to 1,084 s each on 16 vCPUs (AMD EPYC).", "r²SCAN+rVV10 elastic constants in VASP, 5 runs (98 to 104 atoms): 1,035 to 1,291 s each on 16 vCPUs (AMD EPYC).", "HSE06 levels in VASP, 4 runs (98 to 104 atoms): 269 to 361 s each on 16 vCPUs (AMD EPYC, Intel Xeon).", "r²SCAN optical spectrum in VASP, 4 runs (98 to 104 atoms): 547 to 1,078 s each on 16 vCPUs (AMD EPYC, Intel Xeon).", "r²SCAN+rVV10 elastic constants in VASP, with no result: 1,054 s on 16 vCPUs (AMD EPYC)."]}